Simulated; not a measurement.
{"formula": "Zr6MnIn2", "space_group": "P-62m", "property": "magnetic ground state among collinear orders", "method": {"name": "r²SCAN", "program": "dft", "known_error": "On metals of V to Ni other than oxides and halides in our tests, it told rightly whether a magnet has a net moment or is an antiferromagnet in 82 of 96, made strong magnets' net moments 14% too large on average, and gave moments to 13 of 22 that have no magnetic order. Its competing phases and elements may have used any of our builds. Put on one zero, their energies agreed within 0.13 meV per atom in nine of ten, but about one magnetic run in fifty ended in another state."}, "notes": ["The moments are spins alone, and a site's is that within a sphere whose radius is about 0.4 of its atom's shortest bond.", "A label such as Zr1 counts that element's sites, in the structure's order.", "Plain r²SCAN's moments in the antiferromagnetic metals that we tested were about right where the measured ones are large, but 1 to 2 μB too high where those are about 2 μB or less. Plain r²SCAN also gives moments, small or large, to many metals that have no magnetic order."], "caution": "Some of these results are doubtful; see the notes after them.", "values": {"magnetic_order": "antiferromagnetic", "kind_of_order_is_decided_in_this_method": true, "net_moment_μB_per_formula_unit": 0.0, "site_moments_μB": {"Zr1": [0.53, -0.53, 0.34, -0.34], "Mn": [2.97, -2.97]}, "list_of_orders": [{"order": "the ground state's order (spins opposed in all of the Mn–Mn pairs at 3.43 Å and 2/3 at 8.19 Å)", "energy_meV_per_magnetic_atom": -59}, {"order": "parallel spins on Mn", "energy_meV_per_magnetic_atom": 0}, {"order": "spins opposed in all of the Mn–Mn pairs at 3.43 Å and none at 8.19 Å", "energy_meV_per_magnetic_atom": 26}, {"order": "spins opposed in none of the Mn–Mn pairs at 3.43 Å and 2/3 at 8.19 Å", "energy_meV_per_magnetic_atom": 31}]}, "structure": {"cell": {"a": 8.187, "c": 3.431}, "sites": [["Zr", "3f", 0.3734, 0, 0], ["Zr", "3g", 0.7454, 0, 0.5], ["Mn", "1a", 0, 0, 0], ["In", "2d", "1/3", "2/3", 0.5]], "relaxed_in": "r²SCAN", "starting_structure": "a calculated one from the Alexandria database"}, "ground_state": {"method": "r²SCAN", "program": "dft", "energy_above_hull_meV_per_atom": 60}, "notes_on_the_results": {"notes": ["By their coarse meshes of k-points, the list's energies can be several meV off.", "Spins are opposed in all of the Mn–Mn pairs at 3.43 Å. The spins form alternating (101) layers, 3.1 Å apart.", "This is the lowest state found from 17 collinear starts. The list's distances and energies, per Mn, are from rougher runs with fewer k-points, on one structure close to the final one. With the two compared states relaxed and with the full k-points, this state lies 32 meV per Mn below the state whose large Mn spins are parallel.", "By our own fit to the orders' energies, the couplings compete. So a non-collinear order, which this search leaves out, is likely to be lower.", "In its magnetic order, a distortion shifts atoms by up to 0.01 Å, which is averaged out in the structure that is given."]}}